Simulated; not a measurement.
{"material": "GaSe-type GaInS₂ (S–Ga–In–S from the bottom) on HfSe₂, parallel", "series": ["One layer on HfSe₂, parallel, on a common lattice: the upper layer changes", "GaSe-type GaInS₂ (S–Ga–In–S from the bottom) on one layer, parallel, on a common lattice: the lower layer changes"], "method": "Plane-wave PAW DFT in VASP, with static nuclei and a dipole correction, for a free-standing stack. It's relaxed in r²SCAN+rVV10 at 480 eV and 12×12 k-points, and again in each of rev-vdW-DF2, optB86b-vdW and LDA, on that method's own lattice. The layers are strained to one lattice, at which their tensions cancel, so there is no moiré. HSE06-D3(BJ) gives single points on the r²SCAN+rVV10 structures, at 350 eV and 9×9 k-points. Levels are generalised Kohn–Sham ones, on the mesh and the lines of symmetry, or for HSE06 on its mesh and at the main method's edges and valleys. Spin–orbit coupling is left out unless it's named, and starts with spin were tried in r²SCAN+rVV10. Each layer's type of structure is assumed, and it may never have been made in that form. The whole upper layer is shifted along the cell's long diagonal, and at each shift only its mean place in the plane is held. Each stacking keeps its symmetry, which in the hollows is threefold. Barriers and stresses are read from a Fourier series through those energies and slopes. Real bilayers switch by moving their walls, so the barrier gives no coercive field. The FFT grids are set by hand, so that compared runs share them, and VASP warns wherever one is under its accurate size.", "definitions": "In the eclipsed stacking the facing anions lie over each other, and the hollow ones are a third and two thirds of the cell's long diagonal from it. A stacking's letters are its planes' sites from the bottom, with capitals for the anions and a space between layers. Two layers are parallel if the sites run the same way from the first plane of each to its second. The binding energy is against the layers alone on the same lattice, per area of one interface, and a spacing is between the facing planes of atoms. The potential's step is the electrostatic potential in the vacuum above less that below, and so is positive where the dipole points up. An electron's vacuum level is that much higher below than above. The polarisation is the dipole per area, which is ε₀ times the step. The moved electrons are those that cross the middle of a gap as the layers are put together.", "known_errors": ["Against measurements, r²SCAN+rVV10's mean absolute error, as a share of their mean, is 16% for the steps of BN's and four dichalcogenides' parallel stacks of 2 to 6 layers (chiefly Wang et al., arXiv:2108.07659, and Cao et al., arXiv:2407.20303; 14 values, mostly too low; 18% in changes between like cases, with 13 of 16 the right way; mark met); 2.8% for a BN bilayer's steps up to 1.7 GPa (arXiv:2609.30491; 5 values, mostly too high; 13% in changes between like cases, with 10 of 10 the right way; mark met); 6% for the splittings at K between the layers of WSe₂ (2 values; 36% in changes between like cases, with 1 of 1 the right way; mark met); 7% for bilayers' shear modes (10 values, mostly too low; 29% in changes between like cases, with 4 of 4 the right way; mark met); 6% for their breathing modes (7 values, mostly too low; 48% in changes between like cases, with 5 of 5 the right way; mark met); 51% for a shear wall's width in WS₂ (Weston et al., arXiv:1911.12664, who don't define it; 1 value, too high; mark missed); 0.3% for hexagonal layers' lattice constants, against their bulk crystals' (11 values, mostly too high; 2.2% in changes between like cases, with 53 of 53 the right way; mark met); 1.6% for the distances between layers' middles, against their bulk crystals' (13 values, mostly too high; 3.4% in changes between like cases, with 67 of 67 the right way; mark met). The marks are our own, and were set beforehand.", "Barriers and binding energies weren't checked against measurements. In an early sample of these bilayers, the bridge's energy differs from the RPA's by 6% (40 cases, and 30% at worst) in r²SCAN+rVV10, and by 77% (40 cases, mostly above, and 124% at worst) in HSE06-D3(BJ). Neither the RPA nor HSE06-D3(BJ) has its own spacings, on which that energy depends steeply.", "The LDA has no long-range dispersion. Its binding energies in an early sample of bilayers differ from r²SCAN+rVV10's by 34% (144 cases, mostly below, and 50% at worst).", "In an early sample, Quantum ESPRESSO differs from VASP by 7% (47 cases, mostly below, and at worst −9.9 against +1.9 mV) in the step, and 11% (56 cases, mostly below, and 18% at worst) in the bridge's energy. Each such percentage is the sum of the differences' sizes over the sum of the values'. A later case can differ by more than the sample's worst.", "A Janus layer's own step differs between the codes through Quantum ESPRESSO's potentials, which were made for PBE. In one MoSSe layer its step is 11% under VASP's with PseudoDojo's and 5% over with SG15's, while harder potentials move VASP's by under 2%.", "Band edges and gaps weren't checked against measurements. These methods' gaps, HSE06's included, are usually under a free layer's quasiparticle gap."], "layers_from_the_bottom": [{"layer": "HfSe₂", "structure": "octahedral (T)", "r²SCAN+rVV10": {"own_lattice_constant_A": 3.748, "strain_percent": -0.54, "size_of_its_own_step_V": 0.0}}, {"layer": "GaSe-type GaInS₂ (S–Ga–In–S from the bottom)", "structure": "of GaSe's type", "r²SCAN+rVV10": {"own_lattice_constant_A": 3.709, "strain_percent": 0.51, "size_of_its_own_step_V": 0.381}}], "symmetry": "The two hollow stackings aren't related by symmetry, so they can differ in energy, and their dipoles needn't be opposite.", "lattice_constant_A": {"r²SCAN+rVV10": 3.728, "rev-vdW-DF2": 3.734, "optB86b-vdW": 3.726, "LDA": 3.667}, "binding_energy_in_the_lower_hollow_meV_per_A2": {"r²SCAN+rVV10": 16.38, "LDA": 11.68}, "stackings": {"first hollow": {"sites": "AbC AbbA", "spacing_A": {"r²SCAN+rVV10": 3.094, "rev-vdW-DF2": 3.001, "optB86b-vdW": 3.008, "LDA": 2.845}, "potential's_step_mV": {"r²SCAN+rVV10": -365.4, "rev-vdW-DF2": -334.7, "optB86b-vdW": -344.2, "LDA": -353.9, "HSE06-D3(BJ)": -399.6}, "upward_force_left_on_the_upper_layer_eV_per_A_per_cell": {"HSE06-D3(BJ)": -0.09}, "electrons_moved_up_1e12_per_cm2": {"r²SCAN+rVV10": [0.1]}, "shear_mode_of_rigid_layers_per_cm": {"r²SCAN+rVV10": 15.7, "rev-vdW-DF2": 16.6, "optB86b-vdW": 16.6, "LDA": 18.7}, "breathing_mode_of_rigid_layers_per_cm": {"r²SCAN+rVV10": 27.3, "rev-vdW-DF2": 28.1, "optB86b-vdW": 27.9, "LDA": 30.2}, "gap_eV": {"r²SCAN+rVV10": 0.851, "rev-vdW-DF2": 0.484, "optB86b-vdW": 0.469, "LDA": 0.247, "HSE06": 1.197}, "valence_and_conduction_edges_against_the_vacuum_above_eV": {"r²SCAN+rVV10": [-6.226, -5.374], "rev-vdW-DF2": [-6.018, -5.534], "optB86b-vdW": [-5.973, -5.504], "LDA": [-5.926, -5.679], "HSE06": [-6.448, -5.251]}, "their_places": {"r²SCAN+rVV10": ["Γ, with 100% and 0% on the layers from the bottom", "M, with 98% and 2% on the layers from the bottom"], "rev-vdW-DF2 with spin–orbit coupling": ["Γ, with 100% and 0% on the layers from the bottom", "M, with 98% and 2% on the layers from the bottom"], "HSE06": ["Γ, with 100% and 0% on the layers from the bottom", "M, with 99% and 1% on the layers from the bottom"]}}, "second hollow": {"sites": "AbC BccB", "energy_over_the_first_hollow_meV_per_cell": {"r²SCAN+rVV10": 13.94, "optB86b-vdW": 20.27, "LDA": 27.98, "HSE06-D3(BJ)": 24.96}, "spacing_A": {"r²SCAN+rVV10": 3.222, "rev-vdW-DF2": 3.16, "optB86b-vdW": 3.162, "LDA": 3.048}, "potential's_step_mV": {"r²SCAN+rVV10": -398.8, "rev-vdW-DF2": -360.5, "optB86b-vdW": -372.8, "LDA": -391.2, "HSE06-D3(BJ)": -427.5}, "upward_force_left_on_the_upper_layer_eV_per_A_per_cell": {"HSE06-D3(BJ)": -0.088}, "electrons_moved_up_1e12_per_cm2": {"r²SCAN+rVV10": [0.47]}, "shear_mode_of_rigid_layers_per_cm": {"r²SCAN+rVV10": 11.6, "rev-vdW-DF2": 11.0, "optB86b-vdW": 11.2, "LDA": 10.8}, "breathing_mode_of_rigid_layers_per_cm": {"r²SCAN+rVV10": 27.1, "rev-vdW-DF2": 27.5, "optB86b-vdW": 27.5, "LDA": 28.2}, "gap_eV": {"r²SCAN+rVV10": 0.856, "rev-vdW-DF2": 0.491, "optB86b-vdW": 0.475, "LDA": 0.255, "HSE06": 1.203}, "valence_and_conduction_edges_against_the_vacuum_above_eV": {"r²SCAN+rVV10": [-6.244, -5.387], "rev-vdW-DF2": [-6.025, -5.533], "optB86b-vdW": [-5.983, -5.508], "LDA": [-5.933, -5.678], "HSE06": [-6.462, -5.259]}, "their_places": {"r²SCAN+rVV10": ["Γ, with 100% and 0% on the layers from the bottom", "M, with 99% and 1% on the layers from the bottom"], "rev-vdW-DF2 with spin–orbit coupling": ["Γ, with 100% and 0% on the layers from the bottom", "M, with 99% and 1% on the layers from the bottom"], "HSE06": ["Γ, with 100% and 0% on the layers from the bottom", "M, with 100% and 0% on the layers from the bottom"]}}, "bridge": {"sites": "midway between the hollows", "energy_over_the_first_hollow_meV_per_cell": {"r²SCAN+rVV10": 21.97, "LDA": 30.97, "HSE06-D3(BJ)": 34.73}, "spacing_A": {"r²SCAN+rVV10": 3.266, "LDA": 3.071}, "potential's_step_mV": {"r²SCAN+rVV10": -357.8, "LDA": -335.1, "HSE06-D3(BJ)": -390.0}, "upward_force_left_on_the_upper_layer_eV_per_A_per_cell": {"HSE06-D3(BJ)": -0.086}}, "eclipsed": {"sites": "AbC CaaC", "energy_over_the_first_hollow_meV_per_cell": {"r²SCAN+rVV10": 78.28, "optB86b-vdW": 83.22, "LDA": 78.88, "HSE06-D3(BJ)": 121.46}, "spacing_A": {"r²SCAN+rVV10": 3.776, "rev-vdW-DF2": 3.677, "optB86b-vdW": 3.673, "LDA": 3.602}, "potential's_step_mV": {"r²SCAN+rVV10": -283.5, "rev-vdW-DF2": -223.9, "optB86b-vdW": -237.0, "LDA": -228.2, "HSE06-D3(BJ)": -318.6}, "upward_force_left_on_the_upper_layer_eV_per_A_per_cell": {"HSE06-D3(BJ)": -0.081}}}, "sliding_between_the_hollows": {"change_in_the_step_from_the_first_to_the_second_mV": {"r²SCAN+rVV10": -33.4, "rev-vdW-DF2": -25.8, "optB86b-vdW": -28.6, "LDA": -37.3, "HSE06-D3(BJ)": -27.9}, "half_the_change_in_polarisation_pC_per_m": {"r²SCAN+rVV10": 0.148, "rev-vdW-DF2": 0.114, "optB86b-vdW": 0.127, "LDA": 0.165, "HSE06-D3(BJ)": 0.124}, "methods_agree_on_that_change's_sign": "yes", "methods_agree_on_the_lower_hollow": "yes", "barrier_from_the_lower_hollow_meV_per_cell": {"r²SCAN+rVV10": 22.53, "LDA": 32.98}, "barrier_from_the_lower_hollow_meV_per_A2": {"r²SCAN+rVV10": 1.872, "LDA": 2.832}, "barrier_from_the_higher_hollow_meV_per_cell": {"r²SCAN+rVV10": 8.59, "LDA": 5.0}, "largest_shear_stress_out_of_the_lower_hollow_MPa": {"r²SCAN+rVV10": 394.0, "optB86b-vdW": 456.0, "LDA": 582.0}}, "r²SCAN+rVV10_along_the_long_diagonal": {"shift_from_the_eclipsed_stacking_A": [0.0, 1.076, 2.152, 2.691, 3.229, 3.767, 4.305, 5.381], "energy_meV_per_cell": [78.28, 50.64, 0.0, 11.34, 21.97, 19.61, 13.94, 52.07], "spacing_A": [3.776, 3.498, 3.094, 3.18, 3.266, 3.257, 3.222, 3.518], "potential's_step_mV": [-283.5, -305.5, -365.4, -354.7, -357.8, -380.9, -398.8, -317.6]}, "r²SCAN+rVV10_structure_in_the_first_hollow": {"cell_A": [[3.2287, -1.8641, 0.0], [3.2287, 1.8641, 0.0], [0.0, 0.0, 26.0]], "fractional_positions": {"Se": "0.0000 0.0000 0.2858; 0.6667 0.6667 0.4064", "Hf": "0.3333 0.3333 0.3461", "S": "0.0000 0.0000 0.5254; 0.0000 0.0000 0.7133", "Ga": "0.3333 0.3333 0.5644", "In": "0.3333 0.3333 0.6651"}}, "run_times": ["r²SCAN+rVV10 relaxation in VASP, 10 runs (3 to 4 atoms): 83 to 598 s each on 8 vCPUs (AMD EPYC, Intel Xeon).", "r²SCAN+rVV10 relaxation in VASP, 10 runs (4 to 7 atoms): 334 to 2,349 s each on 16 vCPUs (AMD EPYC, Intel Xeon).", "r²SCAN+rVV10 single point and bands in VASP, 2 runs (7 atoms): 244 to 260 s each on 32 vCPUs (AMD EPYC).", "r²SCAN+rVV10 single points in VASP, 2 runs (7 atoms): 936 to 1,124 s each on 16 vCPUs (AMD EPYC, Intel Xeon).", "rev-vdW-DF2 relaxation in VASP, 13 runs (3 to 7 atoms): 24 to 730 s each on 8 vCPUs (AMD EPYC).", "rev-vdW-DF2 relaxation in VASP, 5 runs (7 atoms): 264 to 1,312 s each on 16 vCPUs (AMD EPYC, Intel Xeon).", "rev-vdW-DF2 single point and bands in VASP, 2 runs (7 atoms): 146 to 309 s each on 16 vCPUs (AMD EPYC).", "rev-vdW-DF2 single point and bands with spin–orbit coupling in VASP, 2 runs (7 atoms): 666 to 1,037 s each on 32 vCPUs (AMD EPYC).", "rev-vdW-DF2 single points in VASP, 2 runs (7 atoms): 733 to 1,037 s each on 8 vCPUs (AMD EPYC, Intel Xeon).", "optB86b-vdW relaxation in VASP, 13 runs (3 to 7 atoms): 44 to 671 s each on 8 vCPUs (AMD EPYC, Intel Xeon).", "optB86b-vdW relaxation in VASP, 6 runs (7 atoms): 402 to 2,371 s each on 16 vCPUs (AMD EPYC, Intel Xeon).", "optB86b-vdW single point and bands in VASP, 2 runs (7 atoms): 214 to 217 s each on 16 vCPUs (AMD EPYC).", "optB86b-vdW single points in VASP, 2 runs (7 atoms): 691 to 729 s each on 8 vCPUs (AMD EPYC).", "LDA relaxation in VASP, 13 runs (3 to 7 atoms): 31 to 630 s each on 8 vCPUs (AMD EPYC, Intel Xeon).", "LDA relaxation in VASP, 5 runs (7 atoms): 465 to 813 s each on 16 vCPUs (AMD EPYC, Intel Xeon).", "LDA single point and bands in VASP, 2 runs (7 atoms): 104 to 118 s each on 16 vCPUs (AMD EPYC, Intel Xeon).", "LDA single points in VASP, 2 runs (7 atoms): 515 to 673 s each on 8 vCPUs (AMD EPYC).", "HSE06-D3(BJ) single point in VASP, 4 runs (7 atoms): 755 to 1,959 s each on 32 vCPUs (AMD EPYC).", "r²SCAN+rVV10 single points with spin in VASP, 2 runs (7 atoms): 424 to 519 s each on 16 vCPUs (AMD EPYC, Intel Xeon).", "r²SCAN+rVV10 single points of the layers, together and alone, in VASP, 2 runs (7 atoms): 382 to 387 s each on 16 vCPUs (AMD EPYC, Intel Xeon).", "r²SCAN+rVV10 relaxation in VASP (7 atoms): 826 s on 32 vCPUs (AMD EPYC)."]}